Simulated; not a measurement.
{"formula": "La3Cu3Sb4", "space_group": "I-43d", "property": "core-level binding energy in X-ray photoemission", "of": {"line": "Cu 2p3/2"}, "method": {"name": "HSE06 without the valence electrons' spin–orbit coupling, with a core electron taken out of one atom in a supercell of 40 atoms, and the valence electrons relaxed (ΔSCF)", "program": "dft", "known_error": "In our tests without moments, this calculation in HSE06 put 15 measured lines of elements past Ti too low by 0.4 to 2.8 eV, so only differences between one element's crystals should be set against measurements."}, "notes": ["The hole leaves the supercell charged. The DFT code adds 0.10 eV for its periodic images, with the electrons' permittivity of 21.7 that it gives in r²SCAN.", "Counted from the valence band's top, an energy tells as much of that top as of the atom's charge, and a spectrum that is counted from the Fermi level would lie higher.", "If the valence band's top is mainly of the p states of Sb, spin–orbit coupling would raise it, and the energy with it, by tenths of an eV.", "The energies are the calculation's own, with no measured line to set their scale. In the supercell, the DFT code's search for a lower state of the electrons was off. Satellites, vibrations and surfaces are left out."], "caution": "The crystal's structure or ground state is in some doubt; see the notes after the results.", "values": {"binding_energy_from_the_valence_band_top_eV": 930.83, "counted_from": "the valence band's top"}, "structure": {"cell": {"a": 9.888}, "sites": [["La", "12a", 0.375, 0, 0.25], ["Cu", "12b", 0.875, 0, 0.25], ["Sb", "16c", 0.0779, 0.0779, 0.0779]], "relaxed_in": "r²SCAN", "starting_structure": "a calculated one from the Materials Project"}, "ground_state": {"method": "r²SCAN", "program": "dft", "energy_above_hull_meV_per_atom": 0, "magnetic_order": "none"}, "notes_on_the_results": {"notes": ["The same calculation in plain r²SCAN gives 936.33 eV. Part of that difference is the core's own, and alike in all of the element's crystals.", "The remaining notes are on the crystal's structure and ground state.", "The ground state's band edges weren't searched for again with spin–orbit coupling, so its gap with that may be too wide.", "In r²SCAN, a gap as narrow as this crystal's is often half the real one, or less."]}, "run_times": {"this_property": ["HSE06 single point (20 atoms, 54 k-points): 84 s on 16 vCPUs (AMD EPYC).", "r²SCAN DFPT permittivity and Born charges with their ground state (20 atoms, 4×4×4 k-mesh, 5×5×5 k-mesh for the density and further k-points of its own for the field's response): 81 s on 16 vCPUs (AMD EPYC).", "pydefect, image-charge correction: 2 s on 4 vCPUs (AMD EPYC).", "HSE06 ΔSCF core-level binding energy from a ground state and a spin-polarised core-hole run (40 atoms, 3×3×3 k-mesh): 77 min on 32 vCPUs (AMD EPYC).", "r²SCAN single point (20 atoms, 54 k-points): 20 s on 4 vCPUs (AMD EPYC).", "r²SCAN ΔSCF core-level binding energy from a ground state and a spin-polarised core-hole run (40 atoms, 3×3×3 k-mesh): 2.8 min on 16 vCPUs (AMD EPYC).", "Together these used 43 vCPU-hours."]}}